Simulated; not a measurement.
{"formula": "Cd3ZnO4", "space_group": "Pmn2_1", "property": "doping limits", "method": {"name": "r²SCAN supercells of the charged native defects, at one k-point, corrected for their size, and set against HSE06's band edges", "program": "VASP 6.6.1, with our DFT code for the band edges and the permittivity, and pydefect 0.10.1 for the correction", "known_error": "Where two crystals' limits differed by 0.75 eV or more, the one with the lower value had reached the higher measured carrier density in 26 of 26 p-type pairs, mostly against three oxides, and 36 of 47 n-type ones, and in wide gaps the limits can be too hopeful by 0.7 eV or more."}, "notes": ["A limit is the Fermi level at which the first of these native defects costs nothing, and says nothing of whether a dopant dissolves or is shallow.", "The remaining notes are on the crystal's structure and ground state.", "The gap of an oxide of Zn, Cd, In or tetravalent Sn in r²SCAN is often half the real one."], "caution": "Some of these results are doubtful; see the notes after them.", "structure": {"cell": {"a": 7.052, "b": 6.117, "c": 5.57}, "sites": [["Cd", "2a", 0, 0.1581, 0], ["Cd", "4b", 0.2477, 0.3307, 0.498], ["Zn", "2a", 0, 0.8292, 0.4963], ["O", "2a", 0, 0.1361, 0.6028], ["O", "2a", 0, 0.8259, 0.1433], ["O", "4b", 0.233, 0.6771, 0.6003]], "relaxed_in": "r²SCAN", "starting_structure": "a calculated one from the Alexandria database"}, "values": {"host_band_gap_eV": 1.3, "p_type_limit_above_valence_band_eV": 0.34, "n_type_limit_below_conduction_band_eV": -2.29, "growth_for_these_limits": "the best for each doping"}, "ground_state": {"method": "r²SCAN", "program": "our DFT code", "energy_above_hull_meV_per_atom": 62, "magnetic_order": "none"}, "notes_on_the_results": {"notes": ["The limits are from vacancies of Cd, Zn and O; interstitial Cd, Zn and O; the antisites O on Cd, O on Zn, Cd on O and Zn on O. Net charges are in brackets, with any spin. With its electrons paired, each is taken at its usual charges, or, if it has none, at growing charges of both signs, up to one that is too great for it, and beyond 4 only as far as its ions' full charges lead. Unpaired electrons are tried where one of those states has a level for them. A listed state needn't be the defect's stable one anywhere in the gap, and at a high charge may include carriers that the host traps beside it. The supercell has 64 atoms, and its images lie 10.9 Å apart. There, at one mean-value k-point, away from Γ, VASP relaxed 78 defect structures with PBEsol, and then, with r²SCAN, each defect's best at each charge that it held. A relaxation stops, often at its first step in the second functional, once it is predicted to gain under 4 meV more in the first or 8 meV in the second, and that gain is counted. One that runs out of steps may have up to 50 meV left. The size correction (after Kumagai and Oba) uses a static permittivity of 10.8 to 11.8 by axis, from our DFT code's perturbation theory with r²SCAN. That functional gives this crystal a direct gap of only 0.27 eV, so the permittivity is a rough one, from a coarse k-mesh that avoids the points of high symmetry.", "Aligned by the mean electrostatic potential, HSE06's valence-band top lies 0.73 eV below r²SCAN's, and its conduction-band bottom 0.31 eV above r²SCAN's, whose gap is 0.26 eV with the supercell's settings. The chemical potentials are bounded by the crystal's competing phases, calculated in our DFT code with r²SCAN at 0 K, and by O₂ at 1000 K and 1 bar, with free energies from CODATA and the NIST-JANAF tables. Any lower form of its own formula is ignored. These energies put the crystal 62 meV per atom above its competing phases of other formulas, so it is taken as level with them, which narrows the chemical potentials' range or fixes them. No growth is in equilibrium with so unstable a crystal. Its own atoms' chemical potentials are on average 0.06 eV higher than those that are used, and one element's may be many times that, which could shift a limit either way.", "p-type limit: 0.34 eV, counted from the valence-band top into the gap. With the Fermi level there, interstitial Zn (2+) costs nothing. This is with chemical potentials, counted from the elements at 0 K, of −1.41 eV for Cd, −2.17 eV for Zn and −1.10 eV for O, in equilibrium with O₂ gas at 1000 K and 1 bar, solid CdO from the Materials Project and solid ZnO from the Materials Project.", "In that growth, with the Fermi level at the valence-band top, the formation energies, in the order in which the donors would pin it, are −0.69 eV for interstitial Zn (2+), −0.58 eV for the O vacancy (2+), −0.46 eV for interstitial Cd (2+), −0.60 eV for Cd on O (4+), −0.44 eV for Zn on O (4+), 0.17 eV for Cd on O (2+), 0.72 eV for Cd on O (3+, spin 1/2), 1.06 eV for Zn on O (2+), 4.27 eV for O on Cd (+, spin 1/2) and 4.65 eV for O on Zn (+, spin 1/2). Where a defect costs more at a greater charge, by these energies it never takes that charge with the Fermi level in the gap. Interstitial Zn (2+) has 5 O at 2.06 to 2.32 Å and 1 Zn at 2.49 Å.", "n-type limit: −2.29 eV, counted from the conduction-band bottom into the gap, and so inside the band. Only with the Fermi level there would interstitial O (2−) cost nothing. This is with chemical potentials, counted from the elements at 0 K, of 0.00 eV for Cd, −0.76 eV for Zn and −2.51 eV for O, in equilibrium with elemental Cd, solid CdO from the Materials Project and solid ZnO from the Materials Project.", "In that growth, with the Fermi level at the conduction-band bottom, the formation energies, in the order in which the acceptors would pin it, are 4.58 eV for interstitial O (2−), 4.68 eV for the Cd vacancy (2−), 9.96 eV for O on Cd (4−), 5.56 eV for the Zn vacancy (2−), 9.07 eV for O on Cd (3−, spin 1/2), 8.17 eV for O on Cd (2−), 4.19 eV for interstitial O (−, spin 1/2), 8.63 eV for O on Zn (2−), 5.54 eV for the Cd vacancy (−, spin 1/2), 6.36 eV for the Zn vacancy (−, spin 1/2), 7.63 eV for O on Cd (−, spin 1/2) and 8.29 eV for O on Zn (−, spin 1/2). Where a defect costs more at a greater charge, by these energies it never takes that charge with the Fermi level in the gap. Interstitial O (2−) has 5 Cd at 2.21 to 2.36 Å, 1 Zn at 2.54 Å and 3 O at 2.64 to 2.69 Å.", "O on Cd (2+) and O on Zn (2+) are left out, since each doesn't hold that charge here, and takes electrons from the valence band or from distant atoms. O on Zn (4−), O on Zn (3−), Cd on O (2−), Cd on O (−), Zn on O (2−) and Zn on O (−) are left out, since each doesn't hold that charge here, and gives electrons to the conduction band or to distant atoms. Whether a defect holds a charge was tested only in PBEsol or r²SCAN, so a state that is left out might be held with the Fermi level between r²SCAN's band edge and HSE06's. Both limits lie beyond r²SCAN's own band edges, so such a state could pin the Fermi level sooner. A hole or an electron in a wide orbital that is made of a band's own states is taken to move with that band's edge from r²SCAN to HSE06. The formation energies above include that change, which is 0.73 eV for Cd on O (3+, spin 1/2), 0.73 eV for the Cd vacancy (−, spin 1/2) and 0.73 eV for the Zn vacancy (−, spin 1/2). Far inside a band, a charge state that wasn't calculated can form first. So may one that the defect doesn't hold at the band's edge. Such a limit can therefore be too hopeful, by up to about 1 eV."]}, "run_times": {"this_property": ["Our DFT code, r²SCAN single point (16 atoms, 48 k-points): 9 s on 4 vCPUs (AMD EPYC 9R45).", "Our DFT code, HSE06 single point (16 atoms, 64 k-points): 3.6 min on 16 vCPUs (AMD EPYC 7R43).", "Our DFT code, r²SCAN single point with band energies (16 atoms, 72 k-points, bands at 4 k-points): 23 s on 4 vCPUs (Intel Xeon 6975P-C).", "Our DFT code, r²SCAN DFPT permittivity and Born charges with their ground state (16 atoms, 36 k-points): 8.4 min on 4 vCPUs (AMD EPYC 9R45).", "Our DFT code, r²SCAN DFPT Γ-point phonons with their ground state (16 atoms, 36 k-points): 23 min on 16 vCPUs (AMD EPYC).", "pydefect, finite-size charge corrections, 100 runs: 2 to 4 s each on 4 vCPUs, summing to 4.8 min.", "Its runs, timed or not, include those on the perfect crystal, and any on an element, but not those behind its hull of competing phases."]}}